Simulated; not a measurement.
{"formula": "Y5GaAl2", "space_group": "I4/mcm", "property": "magnetic moments under pressure", "method": {"name": "r²SCAN, from cells of slightly less and more volume with the shape and atoms relaxed, at 0 K", "program": "dft", "known_error": "In our tests of r²SCAN on three strongly magnetic metals, the net moment's fall with pressure was within 12% of the measured one in two of them, but three times too small in YFe₂, and in 29 crystals whose d ln m/d ln V was 1 or more, another meta-GGA found no magnetic order in half, and typically differed by a factor of two in the rest."}, "caution": "The crystal's structure or ground state is in some doubt; see the notes after the results.", "structure": {"cell": {"a": 7.767, "c": 14.192}, "sites": [["Y", "4c", 0, 0, 0], ["Y", "16l", 0.1699, 0.6699, 0.1485], ["Ga", "4a", 0, 0, 0.25], ["Al", "8h", 0.3794, 0.8794, 0]], "relaxed_in": "r²SCAN", "starting_structure": "a calculated one from the Alexandria database"}, "values": {"log_moment_slope_with_log_volume": 1.73, "hydrostatic_bulk_modulus_GPa": 55.2}, "ground_state": {"method": "r²SCAN", "program": "dft", "energy_above_hull_meV_per_atom": 26, "magnetic_order": "ferromagnetic", "kind_of_order_is_decided_in_this_method": false}, "notes_on_the_results": {"notes": ["With 2% less and more volume (steps of 0.02 in ln V), and the shape and atoms relaxed, in the same magnetic order, the pressure changes by +1.14 and −1.07 GPa, which is a bulk modulus of 55.2 GPa. Each 1% of volume changes a by 0.22% and c by 0.56%.", "The integral of the spin density's size, which is 0.14 μB per atom, changes by −3.71% when squeezed and by +3.21% when stretched, so d ln m/d ln V is 1.73. The net moment changes by −0.037 and +0.030 μB per formula unit.", "The remaining notes are on the crystal's structure and ground state.", "The magnetic order is undecided, since a rougher run with opposed spins, which are slight within the atomic spheres, ended near or below parallel spins and wasn't followed up. DFT often gives a metal weak moments that the real one lacks, so this one's may not be real."]}, "run_times": {"this_property": ["r²SCAN relaxation in a fixed cell, 7 runs (16 atoms, 200 k-points, spin-polarised): from 21 s (1 step) to 61 s (3 steps) on 16 vCPUs (AMD EPYC), summing to 4.7 min."]}}